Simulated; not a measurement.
{"series": "on amorphous SiO₂ with 4.1 OH per nm²: Si(nPr)(OMe)₃ loses one OMe after another, the first as it arrives from the gas", "what_changes": "the number of ligands already lost", "about": "These values are gathered from the members' own records, and the series may have further members that aren't given here. A pair of members is compared in the methods that have both. The methods disagree on it if two put it in opposite orders, each by more than any stated margin, and it's otherwise too close to tell if one is within that margin. Signs are counted likewise. A percentage is null where the mean size is within the margin. Agreement between methods doesn't show that they're right.", "quantities": [{"quantity": "the barrier from the lowest earlier minimum on the surface to the saddle, in eV", "methods_and_checks": ["Plane-wave PAW DFT on slabs in the DFT code, with no zero-point terms. A learned potential proposed the structures, r²SCAN+rVV10 converged them, and any other method is a single point on those. This sort of step missed our check against measurements. Against 4 measured apparent activation energies, of silanes with silica's OH and of water with Al–CH₃, with zero-point terms added, r²SCAN+rVV10 was off by 0.27 eV on average (31% of their mean size), and too low in 2. On the same structures the error was 0.26 eV (30%) in HSE06-D3(BJ), 0.28 eV (33%) in rev-vdW-DF2, 0.48 eV (56%) in RPBE. Of 5 differences over 0.3 eV between those cases, r²SCAN+rVV10 had the right sign in 3, and was off by 0.45 eV (55%) on average. One reference was measured in supercritical CO₂, and one is our slope through two measured rates. No barrier of a metal precursor, or on a nitride, was checked. As a rough test of energies, one molecule's ligand exchanges in r²SCAN+rVV10 released this share of a whole cycle's measured heat, which includes the film's condensation: 72% for Al₂O₃. RPBE has no dispersion term, so can put a state that dispersion binds, as it does a large adsorbed molecule, far too high. The methods' agreement is therefore also counted without it. A value “on a cluster” is a hybrid's on the slab, corrected to the named method on a cluster that is cut from it, and so isn't independent of that hybrid's."], "members": [{"member": "0", "note": "It lies at whichever site of one amorphous patch its own search chose, so a difference from another member can be that of their sites.", "r²SCAN+rVV10": 1.41, "CCSD(T) on a cluster": 1.53, "HSE06-D3(BJ)": 1.57, "rev-vdW-DF2": 1.41, "RPBE": 1.26, "ωB97M-V": 1.48}, {"member": "1", "note": "Its first exchange was kept to paired silanols, and so may be at another site than that exchange's own record has. It lies at whichever site of one amorphous patch its own search chose, so a difference from another member can be that of their sites.", "r²SCAN+rVV10": 1.21, "CCSD(T) on a cluster": 1.44, "HSE06-D3(BJ)": 1.37, "rev-vdW-DF2": 1.2, "RPBE": 1.4, "ωB97M-V": 1.42}], "agreement": {"margin": 0.03, "all methods but CCSD(T) on a cluster and RPBE": {"on_each_member's_sign": {"agree": 2, "disagree": 0}, "on_each_pair's_order": {"agree": 1, "disagree": 0}}, "all methods": {"on_each_member's_sign": {"agree": 2, "disagree": 0}, "on_each_pair's_order": {"agree": 0, "disagree": 1}}, "HSE06-D3(BJ) against r²SCAN+rVV10": {"on_each_member's_sign": {"agree": 2, "disagree": 0}, "on_each_pair's_order": {"agree": 1, "disagree": 0}, "mean_difference": 0.16, "mean_absolute_difference_as_percent_of_the_mean_size": 12.2, "mean_absolute_difference_in_changes_between_members_as_percent_of_their_mean_size": 0.0}, "rev-vdW-DF2 against r²SCAN+rVV10": {"on_each_member's_sign": {"agree": 2, "disagree": 0}, "on_each_pair's_order": {"agree": 1, "disagree": 0}, "mean_difference": -0.005, "mean_absolute_difference_as_percent_of_the_mean_size": 0.4, "mean_absolute_difference_in_changes_between_members_as_percent_of_their_mean_size": 5.0}, "ωB97M-V against r²SCAN+rVV10": {"on_each_member's_sign": {"agree": 2, "disagree": 0}, "on_each_pair's_order": {"agree": 1, "disagree": 0}, "mean_difference": 0.14, "mean_absolute_difference_as_percent_of_the_mean_size": 10.7, "mean_absolute_difference_in_changes_between_members_as_percent_of_their_mean_size": 70.0}, "CCSD(T) on a cluster against r²SCAN+rVV10": {"on_each_member's_sign": {"agree": 2, "disagree": 0}, "on_each_pair's_order": {"agree": 1, "disagree": 0}, "mean_difference": 0.175, "mean_absolute_difference_as_percent_of_the_mean_size": 13.4, "mean_absolute_difference_in_changes_between_members_as_percent_of_their_mean_size": 55.0}, "RPBE against r²SCAN+rVV10": {"on_each_member's_sign": {"agree": 2, "disagree": 0}, "on_each_pair's_order": {"agree": 0, "disagree": 1}, "mean_difference": 0.02, "mean_absolute_difference_as_percent_of_the_mean_size": 13.0, "mean_absolute_difference_in_changes_between_members_as_percent_of_their_mean_size": 170.0}}}, {"quantity": "the largest rise on the whole way from the reactants to the products, any desorption included, in eV", "methods_and_checks": ["Plane-wave PAW DFT on slabs in the DFT code, with no zero-point terms. A learned potential proposed the structures, r²SCAN+rVV10 converged them, and any other method is a single point on those. This sort of step missed our check against measurements. Against 4 measured apparent activation energies, of silanes with silica's OH and of water with Al–CH₃, with zero-point terms added, r²SCAN+rVV10 was off by 0.27 eV on average (31% of their mean size), and too low in 2. On the same structures the error was 0.26 eV (30%) in HSE06-D3(BJ), 0.28 eV (33%) in rev-vdW-DF2, 0.48 eV (56%) in RPBE. Of 5 differences over 0.3 eV between those cases, r²SCAN+rVV10 had the right sign in 3, and was off by 0.45 eV (55%) on average. One reference was measured in supercritical CO₂, and one is our slope through two measured rates. No barrier of a metal precursor, or on a nitride, was checked. As a rough test of energies, one molecule's ligand exchanges in r²SCAN+rVV10 released this share of a whole cycle's measured heat, which includes the film's condensation: 72% for Al₂O₃. RPBE has no dispersion term, so can put a state that dispersion binds, as it does a large adsorbed molecule, far too high. The methods' agreement is therefore also counted without it. A value “on a cluster” is a hybrid's on the slab, corrected to the named method on a cluster that is cut from it, and so isn't independent of that hybrid's."], "members": [{"member": "0", "note": "It lies at whichever site of one amorphous patch its own search chose, so a difference from another member can be that of their sites.", "r²SCAN+rVV10": 1.41, "CCSD(T) on a cluster": 1.53, "HSE06-D3(BJ)": 1.57, "rev-vdW-DF2": 1.41, "RPBE": 1.31, "ωB97M-V": 1.48}, {"member": "1", "note": "Its first exchange was kept to paired silanols, and so may be at another site than that exchange's own record has. It lies at whichever site of one amorphous patch its own search chose, so a difference from another member can be that of their sites.", "r²SCAN+rVV10": 1.21, "CCSD(T) on a cluster": 1.44, "HSE06-D3(BJ)": 1.37, "rev-vdW-DF2": 1.2, "RPBE": 1.4, "ωB97M-V": 1.42}], "agreement": {"margin": 0.03, "all methods but CCSD(T) on a cluster and RPBE": {"on_each_member's_sign": {"agree": 2, "disagree": 0}, "on_each_pair's_order": {"agree": 1, "disagree": 0}}, "all methods": {"on_each_member's_sign": {"agree": 2, "disagree": 0}, "on_each_pair's_order": {"agree": 0, "disagree": 1}}, "HSE06-D3(BJ) against r²SCAN+rVV10": {"on_each_member's_sign": {"agree": 2, "disagree": 0}, "on_each_pair's_order": {"agree": 1, "disagree": 0}, "mean_difference": 0.16, "mean_absolute_difference_as_percent_of_the_mean_size": 12.2, "mean_absolute_difference_in_changes_between_members_as_percent_of_their_mean_size": 0.0}, "rev-vdW-DF2 against r²SCAN+rVV10": {"on_each_member's_sign": {"agree": 2, "disagree": 0}, "on_each_pair's_order": {"agree": 1, "disagree": 0}, "mean_difference": -0.005, "mean_absolute_difference_as_percent_of_the_mean_size": 0.4, "mean_absolute_difference_in_changes_between_members_as_percent_of_their_mean_size": 5.0}, "ωB97M-V against r²SCAN+rVV10": {"on_each_member's_sign": {"agree": 2, "disagree": 0}, "on_each_pair's_order": {"agree": 1, "disagree": 0}, "mean_difference": 0.14, "mean_absolute_difference_as_percent_of_the_mean_size": 10.7, "mean_absolute_difference_in_changes_between_members_as_percent_of_their_mean_size": 70.0}, "CCSD(T) on a cluster against r²SCAN+rVV10": {"on_each_member's_sign": {"agree": 2, "disagree": 0}, "on_each_pair's_order": {"agree": 1, "disagree": 0}, "mean_difference": 0.175, "mean_absolute_difference_as_percent_of_the_mean_size": 13.4, "mean_absolute_difference_in_changes_between_members_as_percent_of_their_mean_size": 55.0}, "RPBE against r²SCAN+rVV10": {"on_each_member's_sign": {"agree": 2, "disagree": 0}, "on_each_pair's_order": {"agree": 0, "disagree": 1}, "mean_difference": 0.045, "mean_absolute_difference_as_percent_of_the_mean_size": 11.1, "mean_absolute_difference_in_changes_between_members_as_percent_of_their_mean_size": 145.0}}}, {"quantity": "the reaction energy, in eV", "methods_and_checks": ["Plane-wave PAW DFT on slabs in the DFT code, with no zero-point terms. A learned potential proposed the structures, r²SCAN+rVV10 converged them, and any other method is a single point on those. This sort of step missed our check against measurements. Against 4 measured apparent activation energies, of silanes with silica's OH and of water with Al–CH₃, with zero-point terms added, r²SCAN+rVV10 was off by 0.27 eV on average (31% of their mean size), and too low in 2. On the same structures the error was 0.26 eV (30%) in HSE06-D3(BJ), 0.28 eV (33%) in rev-vdW-DF2, 0.48 eV (56%) in RPBE. Of 5 differences over 0.3 eV between those cases, r²SCAN+rVV10 had the right sign in 3, and was off by 0.45 eV (55%) on average. One reference was measured in supercritical CO₂, and one is our slope through two measured rates. No barrier of a metal precursor, or on a nitride, was checked. As a rough test of energies, one molecule's ligand exchanges in r²SCAN+rVV10 released this share of a whole cycle's measured heat, which includes the film's condensation: 72% for Al₂O₃. RPBE has no dispersion term, so can put a state that dispersion binds, as it does a large adsorbed molecule, far too high. The methods' agreement is therefore also counted without it. A value “on a cluster” is a hybrid's on the slab, corrected to the named method on a cluster that is cut from it, and so isn't independent of that hybrid's."], "members": [{"member": "0", "note": "It lies at whichever site of one amorphous patch its own search chose, so a difference from another member can be that of their sites.", "r²SCAN+rVV10": -0.93, "CCSD(T) on a cluster": -0.96, "HSE06-D3(BJ)": -1.03, "rev-vdW-DF2": -0.86, "RPBE": -0.28, "ωB97M-V": -0.94}, {"member": "1", "note": "Its first exchange was kept to paired silanols, and so may be at another site than that exchange's own record has. It lies at whichever site of one amorphous patch its own search chose, so a difference from another member can be that of their sites.", "r²SCAN+rVV10": 0.7, "CCSD(T) on a cluster": 0.67, "HSE06-D3(BJ)": 0.75, "rev-vdW-DF2": 0.7, "RPBE": 0.11, "ωB97M-V": 0.69}], "agreement": {"margin": 0.03, "all methods but CCSD(T) on a cluster and RPBE": {"on_each_member's_sign": {"agree": 2, "disagree": 0}, "on_each_pair's_order": {"agree": 1, "disagree": 0}}, "all methods": {"on_each_member's_sign": {"agree": 2, "disagree": 0}, "on_each_pair's_order": {"agree": 1, "disagree": 0}}, "HSE06-D3(BJ) against r²SCAN+rVV10": {"on_each_member's_sign": {"agree": 2, "disagree": 0}, "on_each_pair's_order": {"agree": 1, "disagree": 0}, "mean_difference": -0.025, "mean_absolute_difference_as_percent_of_the_mean_size": 9.2, "mean_absolute_difference_in_changes_between_members_as_percent_of_their_mean_size": 9.2}, "rev-vdW-DF2 against r²SCAN+rVV10": {"on_each_member's_sign": {"agree": 2, "disagree": 0}, "on_each_pair's_order": {"agree": 1, "disagree": 0}, "mean_difference": 0.035, "mean_absolute_difference_as_percent_of_the_mean_size": 4.3, "mean_absolute_difference_in_changes_between_members_as_percent_of_their_mean_size": 4.3}, "ωB97M-V against r²SCAN+rVV10": {"on_each_member's_sign": {"agree": 2, "disagree": 0}, "on_each_pair's_order": {"agree": 1, "disagree": 0}, "mean_difference": -0.01, "mean_absolute_difference_as_percent_of_the_mean_size": 1.2, "mean_absolute_difference_in_changes_between_members_as_percent_of_their_mean_size": 0.0}, "CCSD(T) on a cluster against r²SCAN+rVV10": {"on_each_member's_sign": {"agree": 2, "disagree": 0}, "on_each_pair's_order": {"agree": 1, "disagree": 0}, "mean_difference": -0.03, "mean_absolute_difference_as_percent_of_the_mean_size": 3.7, "mean_absolute_difference_in_changes_between_members_as_percent_of_their_mean_size": 0.0}, "RPBE against r²SCAN+rVV10": {"on_each_member's_sign": {"agree": 2, "disagree": 0}, "on_each_pair's_order": {"agree": 1, "disagree": 0}, "mean_difference": 0.03, "mean_absolute_difference_as_percent_of_the_mean_size": 76.1, "mean_absolute_difference_in_changes_between_members_as_percent_of_their_mean_size": 76.1}}}]}